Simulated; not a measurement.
{"formula": "C8H20BNaO4", "space_group": "P2_12_12", "property": "electric field gradients and quadrupole couplings", "method": {"name": "r²SCAN+rVV10", "program": "dft", "known_error": "In our tests on 74 crystals, 83 quadrupole couplings of various elements lay typically 10% from the measured ones, and within 25% four times in five, though small ones can be far off."}, "notes": ["The gradients are for atoms at rest. Vzz is the tensor's principal value of largest size. A coupling is the size of eQVzz/h, for the isotope's tabulated quadrupole moment Q (Stone, IAEA, INDC(NDS)-0833, 2021). A site's number counts its element's sites in the structure's order.", "Our tests had no ²H. Where water or a CH₃, NH₃ or NH₄ group turns, a measured coupling is an average, and can be far smaller.", "The remaining notes are on the crystal's structure and ground state.", "The gap in r²SCAN+rVV10 is typically 20 to 30% too narrow, by our tests."], "structure": {"cell": {"a": 7.314, "b": 14.923, "c": 5.731}, "sites": [["Na", "2a", 0, 0, 0.2377], ["H", "4c", 0.0425, 0.3021, 0.0833], ["H", "4c", 0.0773, 0.1865, 0.7308], ["H", "4c", 0.1181, 0.3743, 0.8584], ["H", "4c", 0.0826, 0.6292, 0.5438], ["H", "4c", 0.1166, 0.4533, 0.2463], ["H", "4c", 0.1252, 0.7376, 0.43], ["H", "4c", 0.2378, 0.1953, 0.341], ["H", "4c", 0.2301, 0.8724, 0.6429], ["H", "4c", 0.2683, 0.2927, 0.9747], ["H", "4c", 0.2537, 0.1163, 0.8349], ["B", "2a", 0, 0, 0.7371], ["C", "4c", 0.1596, 0.34, 0.0184], ["C", "4c", 0.1795, 0.1367, 0.6765], ["C", "4c", 0.1899, 0.6772, 0.4989], ["C", "4c", 0.227, 0.4069, 0.1969], ["O", "4c", 0.0923, 0.0617, 0.5759], ["O", "4c", 0.1251, 0.9549, 0.8992]], "relaxed_in": "r²SCAN+rVV10", "starting_structure": "a measured one from the Crystallography Open Database"}, "values": {"sites": {"Na": {"Vzz_1e21_V_per_m2": -2.54, "asymmetry": 0.01, "isotope": "23Na", "quadrupole_coupling_size_MHz": 6.39, "highest_NQR_line_MHz": 3.19}, "H1": {"Vzz_1e21_V_per_m2": 2.85, "asymmetry": 0.02, "isotope": "2H", "quadrupole_coupling_size_MHz": 0.197, "highest_NQR_line_MHz": 0.148}, "H2": {"Vzz_1e21_V_per_m2": 2.64, "asymmetry": 0.07, "isotope": "2H", "quadrupole_coupling_size_MHz": 0.182, "highest_NQR_line_MHz": 0.14}, "H3": {"Vzz_1e21_V_per_m2": 2.82, "asymmetry": 0.02, "isotope": "2H", "quadrupole_coupling_size_MHz": 0.195, "highest_NQR_line_MHz": 0.147}, "H4": {"Vzz_1e21_V_per_m2": 2.83, "asymmetry": 0.02, "isotope": "2H", "quadrupole_coupling_size_MHz": 0.195, "highest_NQR_line_MHz": 0.147}, "H5": {"Vzz_1e21_V_per_m2": 2.64, "asymmetry": 0.06, "isotope": "2H", "quadrupole_coupling_size_MHz": 0.183, "highest_NQR_line_MHz": 0.14}, "H6": {"Vzz_1e21_V_per_m2": 2.82, "asymmetry": 0.02, "isotope": "2H", "quadrupole_coupling_size_MHz": 0.195, "highest_NQR_line_MHz": 0.147}, "H7": {"Vzz_1e21_V_per_m2": 2.8, "asymmetry": 0.02, "isotope": "2H", "quadrupole_coupling_size_MHz": 0.194, "highest_NQR_line_MHz": 0.146}, "H8": {"Vzz_1e21_V_per_m2": 2.64, "asymmetry": 0.06, "isotope": "2H", "quadrupole_coupling_size_MHz": 0.182, "highest_NQR_line_MHz": 0.139}, "H9": {"Vzz_1e21_V_per_m2": 2.82, "asymmetry": 0.02, "isotope": "2H", "quadrupole_coupling_size_MHz": 0.195, "highest_NQR_line_MHz": 0.147}, "H10": {"Vzz_1e21_V_per_m2": 2.62, "asymmetry": 0.06, "isotope": "2H", "quadrupole_coupling_size_MHz": 0.181, "highest_NQR_line_MHz": 0.138}, "B": {"Vzz_1e21_V_per_m2": 0.25, "asymmetry": 0.09, "Vzz_axis": "along c", "isotope": "11B", "quadrupole_coupling_size_MHz": 0.243, "highest_NQR_line_MHz": 0.121}, "C1": {"Vzz_1e21_V_per_m2": 0.26, "asymmetry": 0.2}, "C2": {"Vzz_1e21_V_per_m2": 3.4, "asymmetry": 0.15}, "C3": {"Vzz_1e21_V_per_m2": 0.26, "asymmetry": 0.52}, "C4": {"Vzz_1e21_V_per_m2": 3.38, "asymmetry": 0.16}, "O1": {"Vzz_1e21_V_per_m2": 15.8, "asymmetry": 0.62, "isotope": "17O", "quadrupole_coupling_size_MHz": 9.75, "highest_NQR_line_MHz": 2.75}, "O2": {"Vzz_1e21_V_per_m2": 15.8, "asymmetry": 0.62, "isotope": "17O", "quadrupole_coupling_size_MHz": 9.81, "highest_NQR_line_MHz": 2.77}}}, "ground_state": {"method": "r²SCAN+rVV10", "program": "dft", "energy_above_hull_meV_per_atom": 108, "magnetic_order": "none"}, "notes_on_the_results": {"notes": ["By Löwdin's projections, B's p orbital along the axis of Vzz holds 0.59 electrons, and the two across it 0.59 each on average. These counts move charge from anions to cations, so they compare only between sites with like neighbours, and to about 0.03 electron. In our tests an imbalance of under 0.2 electron followed the gradient poorly.", "The remaining notes are on the crystal's structure and ground state.", "Its volume ends 7% smaller than in the measured structure from which it began. The calculation leaves out thermal and zero-point expansion."]}, "run_times": {"this_property": ["r²SCAN+rVV10 single point with electric field gradients (68 atoms, 60 k-points): 21 s on 16 vCPUs (AMD EPYC).", "r²SCAN+rVV10 single point (68 atoms, 60 k-points): 30 s on 16 vCPUs (AMD EPYC).", "Together these used 14 vCPU-minutes."]}}